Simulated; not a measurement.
{"formula": "Ca2NiZn", "space_group": "P2_1/m", "property": "electric field gradients and quadrupole couplings", "method": {"name": "r²SCAN", "program": "our DFT code", "known_error": "In our tests on 74 crystals, 83 quadrupole couplings of various elements lay typically 10% from the measured ones, and within 25% four times in five, though small ones can be far off."}, "notes": ["The gradients are for atoms at rest. Vzz is the tensor's principal value of largest size. A coupling is the size of eQVzz/h, for the isotope's tabulated quadrupole moment Q (Stone, IAEA, INDC(NDS)-0833, 2021). A site's number counts its element's sites in the structure's order.", "The gradient at Ni is less sure than the known error says. In our repeats of gradients over 0.3 × 10²¹ V/m² that passed our other checks, our DFT code's and VASP's sizes differed by over a quarter at 17 of 48 sites of Ni and 12 of 44 of Ir, against 4% of all others."], "caution": "Some of these results are doubtful; see the notes after them.", "values": {"sites": {"Ca1": {"Vzz_1e21_V_per_m2": -1.3, "asymmetry": 0.32, "isotope": "43Ca", "quadrupole_coupling_size_MHz": 1.28, "highest_NQR_line_MHz": 0.272}, "Ca2": {"Vzz_1e21_V_per_m2": -1.0, "asymmetry": 0.44, "isotope": "43Ca", "quadrupole_coupling_size_MHz": 0.983, "highest_NQR_line_MHz": 0.207}, "Ni": {"Vzz_1e21_V_per_m2": 1.48, "asymmetry": 0.45, "isotope": "61Ni", "quadrupole_coupling_size_MHz": 5.82, "highest_NQR_line_MHz": 3.0}, "Zn": {"Vzz_1e21_V_per_m2": -5.07, "asymmetry": 0.89, "Vzz_axis": "along b", "isotope": "67Zn", "quadrupole_coupling_size_MHz": 14.9, "highest_NQR_line_MHz": 4.02}}}, "structure": {"cell": {"a": 5.825, "b": 4.16, "c": 8.319, "beta": 109.05}, "sites": [["Ca", "2e", 0.2013, 0.25, 0.4229], ["Ca", "2e", 0.7243, 0.25, 0.9347], ["Ni", "2e", 0.1778, 0.25, 0.7759], ["Zn", "2e", 0.6573, 0.25, 0.2785]], "relaxed_in": "r²SCAN", "starting_structure": "a calculated one from the Alexandria database"}, "ground_state": {"method": "r²SCAN", "program": "our DFT code", "energy_above_hull_meV_per_atom": 17, "magnetic_order": "none"}, "notes_on_the_results": {"notes": ["At Ca1, Ca2 and Ni, a coarser mesh of k-points may change the gradient by up to a quarter, or by 0.04 × 10²¹ V/m² where it is small.", "Where the asymmetry is near 1, Vzz's sign and axis say little."]}, "run_times": {"this_property": ["Our DFT code, r²SCAN single point with electric field gradients, 2 runs (8 atoms): 16 s (968 k-points) and 51 s (2,112 k-points) on 16 vCPUs (AMD EPYC)."]}}